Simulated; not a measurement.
{"formula": "V2O3", "space_group": "R-3c", "property": "sound speeds, the Debye temperature, and rough estimates of the thermal conductivity", "method": {"name": "Christoffel's equation for sound, starting from the crystal as relaxed in MS2", "program": "VASP 6.6.1", "in_general": "The elastic constants, from strained cells in the ground state's own method, give the speeds and the Debye temperature. Cahill's model gives the conductivity of a glass, and Slack's formula a rough one for the crystal, with no scattering calculated and the anharmonicity guessed from Poisson's ratio. In our test on 51 measured crystals, with r²SCAN's elastic constants, Slack's was typically off by a factor of 2.6, either way. The ground state's own program gives the stresses. Our own scripts fit the elastic constants to them, and apply the published formulas."}, "values": {"longitudinal_sound_speed_of_a_polycrystal_in_km/s": null, "shear_sound_speed_of_a_polycrystal_in_km/s": null, "Debye_mean_of_the_sound_speeds_in_km/s": null, "highest_sound_speed_in_any_direction_in_km/s": null, "lowest_sound_speed_in_any_direction_in_km/s": null, "acoustic_impedance_of_a_polycrystal_in_MRayl": null, "Debye_temperature_from_the_elastic_constants_in_K": null, "least_lattice_thermal_conductivity_at_300_K_by_Cahill's_model_in_W/(m_K)": null, "lattice_thermal_conductivity_at_300_K_by_Slack's_formula_in_W/(m_K)": null}, "structure": {"cell": {"a": 5.016, "c": 13.852}, "sites": [["V", "12c", 0, 0, 0.1502], ["O", "18e", 0.3076, 0, 0.25]], "relaxed_in": "MS2", "starting_structure": "a measured one from the Crystallography Open Database"}, "notes_on_the_results": {"notes": ["Sound, from the elastic constants by VASP's MS2: not settled, since a strained cell's calculation failed."]}, "run_times": {"this_calculation": ["The learned potential PET-OMat, finite-difference Hessian to precondition DFT's relaxation, 6 runs (20 atoms): 8 to 13 s each on 4 vCPUs, summing to 68 s.", "VASP, MS2 relaxation in a fixed cell for the elastic constants, 5 runs (20 atoms, 770 k-points, spin-polarised): from 94 min (4 steps) to 8.7 h (5 steps) on 32 vCPUs (AMD EPYC), summing to 17 h.", "VASP, MS2 relaxation in a fixed cell for the elastic constants, unfinished (20 atoms, 770 k-points, spin-polarised): 10 h on 32 vCPUs (AMD EPYC).", "Together these used 867 vCPU-hours."]}}